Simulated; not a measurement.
{"formula": "Zn", "space_group": "C2/m", "property": "relaxed structure and formation energy", "method": {"name": "r²SCAN", "program": "dft", "known_error": "On elements in our tests, it missed measured volumes by 1.5% on average. Its competing phases and elements may have used any of our builds. Put on one zero, their energies agreed within 0.13 meV per atom in nine of ten, but about one magnetic run in fifty ended in another state."}, "notes": ["A learned potential took the relaxation's first steps, and DFT finished it. No distortion of lower symmetry was looked for, except any that an order of spins or orbitals brings, so the crystal may be unstable against one.", "The hull is built from a list of measured and predicted phases of these elements, in the same method. Most of those were relaxed by a learned potential and then loosely by DFT, which in a few left the potential's cell as it was.", "The states at the Fermi level are averaged over about 0.1 eV.", "A label such as Zn1 counts that element's sites, in the structure's order.", "The formation energy is relative to hcp Zn."], "values": {"formation_energy_eV_per_atom": 0.011, "energy_above_hull_meV_per_atom": 11, "cohesive_energy_eV_per_atom": 1.46, "band_gap_eV": 0.0, "states_at_fermi_level_per_eV_per_atom": 0.19, "unenhanced_sommerfeld_coefficient_mJ_per_K2_per_mol_of_atoms": 0.45, "density_g_per_cm3": 7.52, "volume_Å3_per_atom": 14.43, "magnetic_order": "none", "dimensions_of_bonding": 3, "is_polar": false, "nearest_neighbours_Å": {"Zn–Zn": 2.58}, "neighbours": {"Zn1": "12 Zn at 2.58 to 2.95 Å [cuboctahedron]", "Zn2": "12 Zn at 2.58 to 2.95 Å [anticuboctahedron]"}}, "measured": ["Measured on Zn (P63/mmc): Sommerfeld coefficient 0.633 mJ/(K²·mol of atoms).", "Measured on Zn (hcp, P63/mmc): Sommerfeld coefficient 0.66 mJ/(K²·mol of atoms).", "Measured on Zn (phase not stated): band gap 0 eV (a metal, no gap).", "Measured on Zn (P63/mmc): band gap 0 eV (a metal, no gap).", "Measured on Zn (P63/mmc): cohesive energy 130.4 kJ/mol (enthalpy of atomisation).", "Measured on Zn (phase not stated): cohesive energy 31.4 kcal/mol (latent heat of vaporization).", "Measured on Zn (P63/mmc): cohesive energy 31.2 kcal/mol (298 K).", "Measured on Zn (distorted hcp, P63/mmc): density 7.13 g/cm³.", "Measured on Zn (hcp, P63/mmc): density 7.14 g/cm³ (293 K).", "Measured on Zn (hexagonal close-packed, P63/mmc): density 7.14 g/cm³.", "Measured on Zn (P63/mmc): volume 15.21 Å³/atom (diffraction)."], "structure": {"cell": {"a": 5.131, "b": 2.638, "c": 6.817, "beta": 110.23}, "sites": [["Zn", "2a", 0, 0, 0], ["Zn", "4i", 0.2388, 0, 0.6636]], "relaxed_in": "r²SCAN", "before_relaxation": {"source": "a calculated one from the Alexandria database", "space_group": "C2/m", "cell": {"a": 5.109, "b": 2.652, "c": 7.156, "beta": 109.92}, "sites": [["Zn", "2a", 0, 0, 0], ["Zn", "4i", 0.2466, 0, 0.6639]]}}, "notes_on_the_results": {"notes": ["Another structure of this formula, a measured one (COD 9008522) in space group P6_3/mmc, lies 11 meV per atom below the crystal. That structure has a formation energy of 0.000 eV per atom and 14.3 Å³ per atom, and is listed with 2 atoms in its primitive cell. On its own mesh of k-points, that structure's gap is zero in r²SCAN.", "No lower state came from starting with parallel spins."]}, "run_times": {"relaxation_and_ground_state": ["The learned potential PET-MAD, first guess at the structure, which DFT may not use (3 atoms): 15 s on 4 vCPUs (Intel Xeon).", "r²SCAN single point, 3 runs (3 atoms): from 5 s (735 k-points, light settings) to 7 s (735 k-points, spin-polarised, light settings) on 4 vCPUs (AMD EPYC), summing to 19 s.", "r²SCAN relaxation (3 atoms, 864 k-points, 6 steps): 14 s on 4 vCPUs (AMD EPYC).", "r²SCAN relaxation (3 atoms, 5,408 k-points, 8 steps): 22 s on 16 vCPUs (AMD EPYC).", "r²SCAN single point with band energies (3 atoms, 1,152 k-points, bands at 1,348 k-points): 13 s on 4 vCPUs (AMD EPYC).", "Together these used 9.9 vCPU-minutes."]}}